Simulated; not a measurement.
{"formula": "Ta6Si5", "space_group": "Ibam", "property": "plasma frequency and Fermi velocity", "method": {"name": "r²SCAN", "program": "The DFT code and BoltzTraP2 26.3.1", "known_error": "In our tests on 28 metals, its plasma frequencies missed the measured ones by 13% in the median and were mostly too high, most of all in the magnets Fe and FeSn, at 1.7 and 2.6 times the measured."}, "notes": ["BoltzTraP2 interpolated the bands from 1874 irreducible k-points. The sums over the Fermi surface are at 300 K, without spin–orbit coupling. The plasma frequency is Drude's, unscreened. All electrons are taken to have one mean free path λ, which isn't calculated. Correlations that make electrons heavier are left out."], "values": {"plasma_frequency_eV": 2.66, "rms_fermi_velocity_1e5_m_per_s": 3.09, "resistivity_times_mean_free_path_1e-16_ohm_m2": 23.5, "lowest_plasma_frequency_eV": 2.16, "highest_plasma_frequency_eV": 3.13, "resistivity_times_mean_free_path_along_best_axis_1e-16_ohm_m2": 18.1, "resistivity_times_mean_free_path_along_worst_axis_1e-16_ohm_m2": 33.4}, "structure": {"cell": {"a": 7.856, "b": 16.719, "c": 5.181}, "sites": [["Ta", "8g", 0, 0.3102, 0.25], ["Ta", "8j", 0.1156, 0.1448, 0], ["Ta", "8j", 0.2481, 0.4355, 0], ["Si", "4a", 0, 0, 0.25], ["Si", "8j", 0.0867, 0.5626, 0], ["Si", "8j", 0.203, 0.7856, 0]], "relaxed_in": "r²SCAN", "starting_structure": "a calculated one from the Open Quantum Materials Database"}, "ground_state": {"method": "r²SCAN", "program": "dft", "energy_above_hull_meV_per_atom": 91, "magnetic_order": "none"}, "notes_on_the_results": {"notes": ["The plasma frequency is 3.13 eV along c, 2.61 along a and 2.16 along b, with a root mean square of 2.66. On their own k-mesh, these sums have 0.44 states per eV and atom at the Fermi level.", "The resistivity times λ is 18.1 × 10⁻¹⁶ Ω m² along c, 23.5 along a and 33.4 along b, with a harmonic mean of 23.5."]}, "run_times": {"this_property": ["r²SCAN single point with band energies, 10 runs (22 atoms, 135 k-points): from 11 s (bands at 48 k-points) to 59 s (bands at 937 k-points) on 16 vCPUs (AMD EPYC), summing to 6.3 min.", "BoltzTraP2, band interpolation and Boltzmann transport, 5 runs (22 atoms, 9 bands): from 4 s (48 irreducible k-points) to 31 s (1,874 irreducible k-points) on 4 vCPUs (AMD EPYC), summing to 51 s.", "Together these used 1.7 vCPU-hours."]}}